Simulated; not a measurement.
{"formula": "CsTeS2", "space_group": "P2/c", "property": "relaxed structure and formation energy", "method": {"name": "r²SCAN+rVV10", "program": "dft"}, "notes": ["A learned potential took the relaxation's first steps, and DFT finished it. No distortion of lower symmetry was looked for, except any that an order of spins or orbitals brings, so the crystal may be unstable against one.", "The values with spin–orbit coupling rest on a further run, with no atom moved. All the others leave it out.", "The hull is built from a list of measured and predicted phases of these elements, in the same method. Most of those were relaxed by a learned potential and then loosely by DFT, which in a few left the potential's cell as it was.", "A label such as S1 counts that element's sites, in the structure's order.", "The formation energy is relative to bcc Cs, trigonal Te and orthorhombic S₈.", "Our list of phases has no other structure of this formula, so none was compared.", "Without spin–orbit coupling, a narrow gap in r²SCAN+rVV10 of a compound of Sb, Te, Hg or Tl can be too wide as well as too narrow."], "caution": "Some of these results are doubtful; see the notes after them.", "structure": {"cell": {"a": 6.943, "b": 6.985, "c": 12.728, "beta": 108.39}, "sites": [["Cs", "4g", 0.1615, 0.2397, 0.1102], ["Te", "4g", 0.5242, 0.251, 0.9232], ["S", "4g", 0.2135, 0.2668, 0.6553], ["S", "4g", 0.335, 0.3516, 0.3942]], "relaxed_in": "r²SCAN+rVV10", "before_relaxation": {"source": "a calculated one from the Alexandria database", "space_group": "P2/c", "cell": {"a": 7.171, "b": 7.226, "c": 13.87, "beta": 113.71}, "sites": [["Cs", "4g", 0.1463, 0.2342, 0.127], ["Te", "4g", 0.4902, 0.2767, 0.9064], ["S", "4g", 0.2206, 0.2754, 0.6348], ["S", "4g", 0.3868, 0.305, 0.4103]]}}, "values": {"formation_energy_eV_per_atom": -0.629, "energy_above_hull_meV_per_atom": 66, "cohesive_energy_eV_per_atom": 2.99, "band_gap_eV": 0.71, "gap_is_direct": true, "least_direct_gap_eV": 0.71, "density_g_per_cm3": 3.68, "volume_Å3_per_atom": 36.61, "magnetic_order": "none", "formation_energy_with_spin_orbit_eV_per_atom": -0.625, "band_gap_with_spin_orbit_eV": 0.71, "least_direct_gap_with_spin_orbit_eV": 0.71, "dimensions_of_bonding": 3, "is_polar": false, "nearest_neighbours_Å": {"Te–S": 2.33, "Cs–S": 3.49}, "neighbours": {"Cs": "6 S at 3.49 to 3.60 Å and 4 Te at 3.97 to 4.31 Å [1 more S at 4.39 Å]", "Te": "2 S at 2.33 and 2.34 Å (106° apart) and 4 Cs at 3.97 to 4.31 Å", "S1": "1 Te at 2.34 Å and 3 Cs (1 at 3.49, 1 at 3.56 and 1 at 3.58 Å)", "S2": "1 Te at 2.33 Å and 3 Cs (2 at 3.52 and 1 at 3.60 Å)"}, "lowest_mixture_of_other_formulas": [{"formula": "Cs2TeS3", "space_group": "P2_1/c", "share_of_atoms": 0.5, "formation_energy_eV_per_atom": -0.92, "structure_is_from": "the Materials Project"}, {"formula": "CsTeS3", "space_group": "P2_1/c", "share_of_atoms": 0.417, "formation_energy_eV_per_atom": -0.564, "structure_is_by_analogy": true}, {"formula": "Te", "share_of_atoms": 0.083}], "energy_above_that_mixture_meV_per_atom": 66}, "notes_on_the_results": {"notes": ["The crystal's relaxation moved far from the starting structure.", "No moments survive from a start with parallel spins.", "The band gap is direct, at the zone-boundary point k = (0.5, 0, 0). Here k is in the reciprocal axes of the conventional cell."], "on_the_method": {"known_error": "On compounds with a large volume per atom in our tests, it missed measured formation enthalpies by 0.06 eV per atom and volumes by 1.7% on average. Its competing phases and elements may have used any of our builds. Put on one zero, their energies agreed within 0.13 meV per atom in nine of ten, but about one magnetic run in fifty ended in another state."}}, "run_times": {"relaxation_and_ground_state": ["The learned potential PET-MAD, first guess at the structure, which DFT may not use (16 atoms): 10 s on 4 vCPUs (AMD EPYC).", "r²SCAN+rVV10 single point (16 atoms, 18 k-points, spin-polarised): 10 s on 16 vCPUs (Intel Xeon).", "r²SCAN+rVV10 single point (16 atoms, 24 k-points): 23 s on 4 vCPUs (Intel Xeon).", "r²SCAN+rVV10 relaxation, 3 runs (16 atoms): from 5 s (36 k-points, 2 steps) to 20 s (72 k-points, 2 steps) on 16 vCPUs, summing to 43 s.", "r²SCAN+rVV10 single point with band energies, 2 runs (16 atoms, 48 k-points): 10 s (bands at 5 k-points) and 11 s (bands at 89 k-points) on 16 vCPUs.", "r²SCAN+rVV10+SOC single point with band energies (16 atoms, 24 k-points, bands at 10 k-points): 32 s on 16 vCPUs (Intel Xeon).", "Together these used 30 vCPU-minutes."]}}